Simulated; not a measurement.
{"formula": "BaCaBiBr", "space_group": "R-3m", "property": "spin–orbit splittings at the band edges", "method": {"name": "r²SCAN with spin–orbit coupling", "program": "dft", "known_error": "In our tests on 11 semiconductors with no atom heavier than tellurium, r²SCAN's split-off energies were typically 5% under the measured ones (in Carrier and Wei, arXiv:cond-mat/0403409), while its gaps are usually too narrow, and its spin splittings have had only one test against measurement (Sakano et al., arXiv:1205.3005)."}, "notes": ["The bands, and so the gap, were made self-consistent with spin–orbit coupling, with no atom moved.", "The crystal has an inversion, which with time reversal keeps every level twofold, so no band's spins are split.", "Coordinates of k are in the reciprocal axes of the conventional cell.", "The remaining notes are on the crystal's structure and ground state.", "Without spin–orbit coupling, the gap in r²SCAN+rVV10 of a compound of Pb, Bi or Po can be far wider than the real one, as it is in PbTe and Bi₂Te₃.", "With spin–orbit coupling a gap in r²SCAN+rVV10 is usually too narrow, so it needn't be nearer the real one than the gap without."], "structure": {"cell": {"a": 5.276, "c": 38.902}, "sites": [["Ba", "6c", 0, 0, 0.1084], ["Ca", "6c", 0, 0, 0.3035], ["Bi", "6c", 0, 0, 0.3874], ["Br", "6c", 0, 0, 0.1954]], "relaxed_in": "r²SCAN+rVV10", "starting_structure": "a calculated one from the Alexandria database"}, "values": {"r²SCAN_gap_without_the_coupling_eV": 2.21, "r²SCAN_gap_with_the_coupling_eV": 1.77, "valence_top_at": "Γ", "conduction_bottom_at": "zone-boundary point k = (0, 0.5, 1)", "valence_spin_splitting_meV": 0, "valence_spin_splitting_coefficient_α_eV_Å": 0, "conduction_spin_splitting_meV": 0, "conduction_spin_splitting_coefficient_α_eV_Å": 0}, "ground_state": {"method": "r²SCAN+rVV10", "program": "dft", "energy_above_hull_meV_per_atom": 24, "magnetic_order": "none"}, "notes_on_the_results": {"notes": ["Without the coupling, neither edge is a threefold level that lies clear of the other bands, so no split-off energy is given."]}, "run_times": {"this_property": ["r²SCAN single point, 2 runs (8 atoms): 5 s (49 k-points) and 9 s (144 k-points) on 4 vCPUs (Intel Xeon).", "r²SCAN single point with band energies, 2 runs (8 atoms, 49 k-points): 11 s (bands at 8 k-points) and 16 s (bands at 28 k-points) on 4 vCPUs (Intel Xeon).", "r²SCAN+SOC single point with band energies (8 atoms, 49 k-points, with a search for the band edges over many further k-points): 15 s on 16 vCPUs (Intel Xeon).", "Together these used 6.7 vCPU-minutes."]}}